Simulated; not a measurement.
{"formula": "ErSi", "space_group": "Cmcm", "property": "relaxed structure and ground state", "method": {"name": "B3LYP", "program": "our DFT code", "in_general": "The crystal is relaxed with density functional theory in our DFT code, a plane-wave PAW code, using B3LYP, a hybrid functional that was fitted to molecules, with a fifth of exact exchange, with spin. DFT starts from a learned potential's guess (PET-MAD or PET-OMat) where that lies near the starting structure, and from the starting structure too where the guess goes far. A few collinear magnetic orders are tried wherever a moment survives, and the relaxation keeps the starting symmetry unless such an order lowers it. All this is at 0 K, for perfectly ordered crystals, without zero-point energy, spin–orbit coupling, a Hubbard U or long-range dispersion forces. Here r²SCAN relaxes each crystal first and searches its magnetic orders. B3LYP then relaxes it again on a coarser k-mesh, and its energy is corrected to the usual mesh by the change that r²SCAN shows between the two. In HSE06, where we tested it, that leaves an error of about 2 meV per atom in an insulator, and up to 20 in a metal. Where both functionals give a crystal no moments and a gap of over 0.15 eV, and r²SCAN shows that the coarser mesh displaces its structure, that is corrected in the same way.", "caveats": ["Holding 4f in the core can leave false steps in formation energy against La and Lu, which keep it in the valence. We haven't measured them in B3LYP. A frozen 4f shell overstates the lanthanides' contraction. In our r²SCAN tests against measured cells, insulators' volumes were typically 2% too large with Pr or Nd and 1 to 2% too small with Dy to Tm, against 0.5% too large with Y, La or Lu.", "Our PAW files hold the 4f electrons of Er in the core, as those of a trivalent ion, so its 4f moments and levels are left out unless a method treats that shell by name."]}, "notes": ["Er is calculated as trivalent, with its 4f electrons held in the core, so their moment and levels are left out. Its PAW file is pslibrary's, regenerated by Quantum ESPRESSO 7.5's atomic code with an added f projector that was set by agreement with VASP.", "Holding 4f in the core can leave false steps in formation energy against La and Lu, which keep it in the valence. We haven't measured them in B3LYP. A frozen 4f shell overstates the lanthanides' contraction. In our r²SCAN tests against measured cells, insulators' volumes were typically 2% too large with Pr or Nd and 1 to 2% too small with Dy to Tm, against 0.5% too large with Y, La or Lu.", "B3LYP began from r²SCAN's result, and ran on a coarser k-mesh. Its energy is corrected to the usual mesh by the change that r²SCAN shows between the two, which in a metal leaves it uncertain by 5 to 20 meV per atom."], "values": {"volume_Å3_per_atom": 21.36, "density_g_per_cm3": 7.59, "band_gap_eV": 0.0, "magnetic_order_without_4f_moments": "none"}, "structure": {"cell": {"a": 4.268, "b": 10.5, "c": 3.813}, "sites": [["Er", "4c", 0, 0.1406, 0.25], ["Si", "4c", 0, 0.422, 0.25]], "relaxed_in": "B3LYP", "starting_structure": "a measured one from the Crystallography Open Database", "before_relaxation": {"space_group": "Cmcm", "cell": {"a": 4.195, "b": 10.353, "c": 3.779}, "sites": [["Er", "4c", 0, 0.142, 0.25], ["Si", "4c", 0, 0.413, 0.25]]}}, "measured": ["Measured at an unlisted temperature: a = 4.195 Å, b = 10.353 Å and c = 3.779 Å (Thuéry et al., Journal of Magnetism and Magnetic Materials 109, 197, 1992; COD 1528129). The relaxed volume is 4.1% larger. In the measured cell, the relaxed fractional coordinates put every atom within 0.10 Å of its measured place."], "notes_on_the_results": {"notes": ["Relaxed ErSi: space group Cmcm, 4 atoms in the primitive cell, 21.36 Å³ per atom, 7.59 g/cm³", "Neighbours: Er has 7 Si (4 at 2.94, 1 at 2.95 and 2 at 3.13 Å) and 6 Er (2 at 3.51 and 4 at 3.67 Å). Si has 2 Si at 2.51 Å (99° apart) and 7 Er (4 at 2.94, 1 at 2.95 and 2 at 3.13 Å).", "Formation energy: −0.749 eV per atom, from hcp Er (space group P6_3/mmc) and Si (space group Fd-3m).", "Magnetism: no moments. Er's 4f moment is left out, since its 4f electrons are held in the core. No lower state with moments came from a search in r²SCAN.", "r²SCAN had relaxed the crystal to 20.83 Å³ per atom.", "Band gap (B3LYP): none, so it is a metal."]}, "run_times": {"this_calculation": ["Our DFT code, r²SCAN single point, 12 runs: from 3 s (4 atoms, 432 k-points, light settings) to 43 s (4 atoms, 2,496 k-points) on 4 vCPUs, summing to 1.9 min.", "Our DFT code, r²SCAN single point, 2 runs (8 atoms, spin-polarised, light settings): 6 s (240 k-points) and 7 s (200 k-points) on 16 vCPUs.", "Our DFT code, r²SCAN relaxation (4 atoms, 448 k-points, 5 steps): 10 s on 4 vCPUs (AMD EPYC).", "Our DFT code, r²SCAN relaxation (4 atoms, 2,600 k-points, 5 steps): 15 s on 16 vCPUs (Intel Xeon).", "Our DFT code, B3LYP relaxation (4 atoms, 256 k-points, 5 steps): 3.3 min on 16 vCPUs (Intel Xeon).", "Together these used 68 vCPU-minutes."]}}